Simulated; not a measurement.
{"formula": "C12H8FeN2", "space_group": "P2_1/m", "property": "electric field gradients and quadrupole couplings", "method": {"name": "r²SCAN+rVV10", "program": "dft", "known_error": "In our tests on 74 crystals, 83 quadrupole couplings of various elements lay typically 10% from the measured ones, and within 25% four times in five, though small ones can be far off."}, "notes": ["The gradients are for atoms at rest. Vzz is the tensor's principal value of largest size. A coupling is the size of eQVzz/h, for the isotope's tabulated quadrupole moment Q (Stone, IAEA, INDC(NDS)-0833, 2021). A site's number counts its element's sites in the structure's order.", "Our tests had no ²H, and no ¹⁴N in a molecule. Where water or a CH₃, NH₃ or NH₄ group turns, a measured coupling is an average, and can be far smaller.", "The remaining notes are on the crystal's structure and ground state.", "In a crystal of molecules, the gap in r²SCAN+rVV10 was typically 35 to 45% narrower than by G₀W₀ in our tests."], "caution": "Some of these results are doubtful; see the notes after them.", "values": {"sites": {"N": {"Vzz_1e21_V_per_m2": -7.94, "asymmetry": 0.29, "Vzz_axis": "towards a neighbouring C", "isotope": "14N", "quadrupole_coupling_size_MHz": 3.92, "highest_NQR_line_MHz": 3.23}, "H1": {"Vzz_1e21_V_per_m2": 3.0, "asymmetry": 0.04, "isotope": "2H", "quadrupole_coupling_size_MHz": 0.207, "highest_NQR_line_MHz": 0.158}, "H2": {"Vzz_1e21_V_per_m2": 3.0, "asymmetry": 0.04, "isotope": "2H", "quadrupole_coupling_size_MHz": 0.207, "highest_NQR_line_MHz": 0.158}, "H3": {"Vzz_1e21_V_per_m2": 2.8, "asymmetry": 0.05, "isotope": "2H", "quadrupole_coupling_size_MHz": 0.194, "highest_NQR_line_MHz": 0.148}, "H4": {"Vzz_1e21_V_per_m2": 2.95, "asymmetry": 0.06, "isotope": "2H", "quadrupole_coupling_size_MHz": 0.204, "highest_NQR_line_MHz": 0.156}, "H5": {"Vzz_1e21_V_per_m2": 2.97, "asymmetry": 0.04, "isotope": "2H", "quadrupole_coupling_size_MHz": 0.205, "highest_NQR_line_MHz": 0.156}, "Fe": {"Vzz_1e21_V_per_m2": 10.3, "asymmetry": 0.09}, "C1": {"Vzz_1e21_V_per_m2": 2.33, "asymmetry": 0.27}, "C2": {"Vzz_1e21_V_per_m2": 2.32, "asymmetry": 0.39}, "C3": {"Vzz_1e21_V_per_m2": -3.38, "asymmetry": 0.02}, "C4": {"Vzz_1e21_V_per_m2": 2.38, "asymmetry": 0.39}, "C5": {"Vzz_1e21_V_per_m2": 1.89, "asymmetry": 0.89}, "C6": {"Vzz_1e21_V_per_m2": 1.15, "asymmetry": 0.53}, "C7": {"Vzz_1e21_V_per_m2": 2.21, "asymmetry": 0.27}}}, "structure": {"cell": {"a": 6.424, "b": 11.262, "c": 6.733, "beta": 111.77}, "sites": [["N", "4f", 0.0551, 0.0511, 0.2562], ["H", "2e", 0.8653, 0.25, 0.96], ["H", "2e", 0.9394, 0.25, 0.4467], ["H", "4f", 0.1758, 0.1294, 0.7901], ["H", "4f", 0.3175, 0.5566, 0.611], ["H", "4f", 0.3947, 0.557, 0.1013], ["Fe", "2e", 0.5165, 0.25, 0.1125], ["C", "2e", 0.6852, 0.25, 0.9097], ["C", "2e", 0.7618, 0.25, 0.412], ["C", "4f", 0.2093, 0.112, 0.2863], ["C", "4f", 0.3195, 0.1866, 0.8189], ["C", "4f", 0.3743, 0.6472, 0.6209], ["C", "4f", 0.3984, 0.1853, 0.3278], ["C", "4f", 0.454, 0.6476, 0.1243]], "relaxed_in": "r²SCAN+rVV10", "starting_structure": "a measured one from the Crystallography Open Database"}, "ground_state": {"method": "r²SCAN+rVV10", "program": "dft", "energy_above_hull_meV_per_atom": 291, "magnetic_order": "none"}, "notes_on_the_results": {"notes": ["By Löwdin's projections, N's p orbital along the axis of Vzz holds 1.49 electrons, and the two across it 1.11 each on average. These counts move charge from anions to cations, so they compare only between sites with like neighbours, and to about 0.03 electron. In our tests such counts followed large changes of a gradient, but not always those of about 10%.", "Where the asymmetry is near 1, Vzz's sign and axis say little."]}, "run_times": {"this_property": ["r²SCAN+rVV10 single point with electric field gradients (46 atoms, 90 k-points): 26 s on 16 vCPUs (Intel Xeon).", "r²SCAN+rVV10 single point (46 atoms, 90 k-points): 34 s on 16 vCPUs (Intel Xeon).", "Together these used 16 vCPU-minutes."]}}